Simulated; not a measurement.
{"material": "amorphous Al₅₆Hf₄₄ oxynitride with 45% N", "nominal_atomic_percent": {"Al": 23.29, "Hf": 18.3, "N": 26.28, "O": 32.12}, "how_its_cells_were_made": "The learned potential PET-MAD-S 1.6 cooled 6 melts of about 101 atoms (starting temperature 3600 to 4500 K) at 80 to 98 K/ps, with its pressure corrected to DFT's, to 45% of their starting temperature, and then to 300 K in a few ps. VASP, in r²SCAN+rVV10 without spin, then relaxed each glass's atoms and volume at 0 K. Springs kept the hot anions from pairing. So fast a quench leaves more disorder than a real glass has, and the composition may really crystallise or unmix.", "cell": "Number 5 of 6. One cell's values scatter about the glass's.", "atoms_in_the_cell": {"Al": 23, "Hf": 19, "N": 27, "O": 32}, "structure": {"method": "A learned potential's quench, last relaxed in r²SCAN+rVV10 by our DFT code.", "cubic_cell_side_angstrom": 10.519, "positions_angstrom": {"Al": [[1.71, 9.03, 1.81], [1.67, 7.61, 4.83], [10.18, 2.85, 1.65], [0.59, 0.44, 0.09], [4.18, 7.71, 0.62], [10.35, 9.79, 3.72], [1.85, 3.64, 7.32], [2.63, 8.76, 7.47], [8.36, 9.45, 9.55], [7.04, 3.72, 4.39], [8.21, 7.5, 7.9], [2.6, 1.13, 8.59], [6.71, 5.88, 2.58], [8.52, 0.37, 1.43], [3.98, 6.72, 3.02], [9.42, 5.42, 9.78], [9.7, 7.19, 1.73], [2.0, 1.82, 2.3], [0.59, 8.04, 9.4], [1.84, 1.61, 5.33], [6.32, 6.42, 10.07], [1.75, 3.64, 10.15], [1.51, 6.13, 1.02]], "Hf": [[1.12, 4.44, 3.7], [4.75, 1.82, 5.65], [9.76, 2.42, 8.93], [5.09, 2.83, 9.2], [7.44, 3.52, 0.55], [10.03, 5.02, 6.59], [9.62, 2.2, 5.1], [7.34, 1.4, 7.3], [10.47, 9.91, 6.73], [6.65, 8.62, 1.91], [3.73, 9.79, 3.82], [5.4, 9.32, 9.0], [3.66, 5.74, 8.58], [6.74, 4.74, 7.34], [8.78, 7.0, 4.74], [4.73, 0.7, 1.04], [4.19, 5.22, 5.28], [5.43, 7.97, 5.81], [6.86, 0.37, 3.99]], "N": [[4.41, 8.92, 7.27], [5.27, 6.09, 6.82], [8.2, 4.81, 5.52], [8.13, 7.08, 2.79], [9.44, 1.32, 7.19], [5.57, 6.76, 1.42], [4.22, 0.85, 9.46], [0.35, 0.61, 4.95], [5.08, 9.28, 0.62], [1.49, 3.45, 1.52], [7.05, 7.96, 9.24], [5.25, 3.64, 4.91], [5.83, 9.01, 3.82], [1.25, 1.82, 9.65], [7.58, 2.05, 5.01], [5.74, 2.72, 7.28], [7.67, 2.77, 9.04], [9.64, 8.71, 8.33], [0.26, 6.27, 5.08], [5.59, 4.89, 9.24], [3.57, 7.63, 4.67], [2.93, 0.18, 2.02], [0.42, 4.14, 8.44], [8.61, 5.71, 8.1], [2.75, 7.46, 1.68], [0.69, 3.46, 5.75], [10.47, 6.76, 0.04]], "O": [[9.61, 3.84, 0.19], [10.46, 8.72, 2.23], [5.0, 1.09, 3.63], [2.31, 2.53, 3.9], [2.09, 7.48, 8.58], [2.71, 2.09, 6.9], [5.56, 6.16, 3.94], [7.1, 4.18, 2.65], [7.53, 7.7, 6.22], [8.51, 2.13, 1.5], [1.23, 9.33, 0.04], [6.7, 0.3, 1.85], [1.67, 9.09, 3.71], [0.39, 5.92, 2.41], [2.47, 5.35, 10.3], [0.38, 1.05, 1.78], [7.79, 5.55, 0.27], [8.76, 10.52, 3.2], [2.96, 5.31, 3.56], [3.16, 3.54, 8.87], [4.54, 7.31, 9.5], [5.63, 2.56, 0.65], [8.3, 9.17, 0.81], [9.97, 3.27, 3.36], [9.37, 0.48, 10.17], [9.6, 8.84, 5.09], [1.4, 8.53, 6.26], [3.2, 0.38, 5.3], [7.09, 10.46, 8.7], [2.77, 5.06, 6.79], [1.72, 10.27, 7.9], [6.09, 0.24, 6.02]]}}, "density": {"method": "The volume that VASP's r²SCAN+rVV10 gave after the learned potential's quench.", "known_error": "It was 4% from the measured density (root mean square) in 45 oxide glasses and dense films.", "g_per_cm3": 6.99}, "thermal_conductivity": {"method": "Calculated by the harmonic theory of Allen and Feldman, in r²SCAN+rVV10 without spin, by our plane-wave PAW DFT code. That relaxed the cell's atoms again at its volume, to 0.003 eV/Å, and found its force constants by perturbation theory, at 500 eV and Γ. They were interpolated to 4×4×4 wavevectors, with the long-ranged forces of the Born charges. A mode's diffusivity sums its couplings to the others by the heat flux, and we gave that sum's delta function a Gaussian's standard deviation of 1.4 meV, which is four spacings of the lower half of the modes. The modes have Bose–Einstein statistics, and the structure is frozen at every temperature. Anharmonicity, the long free paths of sound waves, any electrons' heat and a film's interfaces are left out.", "known_error": "It usually reads low, and it failed its check on films. For about 55 bulk oxide glasses at room temperature, it gave a median 0.8 of the measured value, and 0.65 to 1.1 for eight in ten. About a quarter of those were measured as diffusivities, which we multiplied by our own heat capacities. For 19 oxide and nitride films the median was 0.8 too, but that range was 0.5 to 1.6, and it predicted the changes between one laboratory's films no better than assuming none. In–Zn and In–Ga–Zn oxides read 0.45 to 0.75, and no oxide of Hf or Zr could be checked. Other temperatures are nearly unchecked, and the cold values can be much lower still, as Si₃N₄'s was at 100 K.", "at_300_k_w_per_m_k": 0.875, "along_x_y_and_z_at_300_k_w_per_m_k": [0.873, 0.862, 0.889], "by_temperature_w_per_m_k": {"100 K": 0.345, "150 K": 0.524, "200 K": 0.674, "250 K": 0.789, "300 K": 0.875, "400 K": 0.986, "500 K": 1.05, "600 K": 1.09}}, "dielectric_response": {"method": "Perturbation theory in r²SCAN+rVV10 by our DFT code, on a shifted 2×2×2 mesh, with the ions' part from the harmonic modes at Γ. One soft mode can dominate that part in a cell.", "known_error": "These weren't themselves checked against measurements. In 356 oxide cells both constants were a median 2% above those of a method in VASP, whose static constant erred by about 25% against measured oxides. That one was 1.6 to 1.8 times too high for five of nine films with much La or Zr, and only 0.4 to 0.6 of the four highest measured constants, those of Nb₂O₅, SrTa₂O₆, LaLuO₃ and a bismuth borate.", "electronic_dielectric_constant": 4.84, "static_dielectric_constant": 17.1, "mean_born_charges_e": {"Al": 2.93, "Hf": 4.5, "N": -2.86, "O": -2.37}}, "run_times": ["r²SCAN+rVV10 relaxation, perturbation theory with a field and Allen–Feldman sums in our DFT code (101 atoms): 569 s on 16 vCPUs (AMD EPYC)."]}